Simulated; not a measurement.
{"material": "CoAl(110) on MgSiN₂(010) (β-NaFeO₂ structure)", "family": "metal films on covalent crystals", "design": {"metal": "CoAl(110)", "substrate": "MgSiN2(010)"}, "interface": "CoAl(110) on MgSiN₂(010) (β-NaFeO₂ structure)", "metal_structure": "caesium chloride", "model": "A clean film on a clean face, at 0 K. It is strained to a common cell with at least six of its atoms to a layer, and never to a smaller one or a multiple of that, even where the two lattices match, so it usually meets the face at many different sites. The work of adhesion is the work to part them, or twice the metal's surface energy if that is less. The contact angle follows from it by the Young–Dupré equation.", "method": "r²SCAN+rVV10 with PAW at 450 eV, in the DFT code. The learned potential PET-MAD searched for the face's reconstruction and the film's placing, and DFT relaxed the lowest that it found, with the ceramic's lower half held and the film's outer layers rigid. There is no dipole correction. Each material's crystal and surface energy, and an insulator's band edges, were calculated once beforehand, and aren't among this design's timed runs.", "check_against_measurements": {"summary": "This method failed its check. The work of adhesion was compared with published wetting, mostly read at second hand. Nearly all is of liquid drops, whose works were divided by 0.78, the median ratio of the liquids' measured tensions to the calculated surface energies. On 27 pairs, changes were 0.65 J/m² off, where 0.45 was allowed and predicting none gives 0.61, and the values were 0.7 J/m² too high on average, perhaps because the measured faces were oxidised. Changes of metal on one crystal were 0.44 off, against 0.70, and changes of crystal 0.92, against 0.36. The angle was not scored, and the height and the barrier are unchecked. Only six of the listed crystals were compared, and no film of Sb, Bi or a compound.", "properties": {}}, "warnings": ["The film is perfectly ordered, and none of its elements is let gather at a face. Its contact angle is only formal."], "work_of_adhesion_J_per_m2": 1.92, "work_to_part_J_per_m2": 1.92, "work_to_part_before_sides_relax_J_per_m2": 3.2, "work_to_part_by_PET_MAD_J_per_m2": 1.49, "given_back_as_sides_relax_J_per_m2": {"film": 0.33, "ceramic": 0.94}, "contact_angle_degrees": 106, "metal_surface_energy_J_per_m2": 2.67, "ceramic_surface_energy_mean_of_both_faces_J_per_m2": 2.35, "first_layer_above_highest_ceramic_atom_angstrom": 1.57, "first_layer_to_nearest_ceramic_atom": {"Al–N": {"least_angstrom": 2.01, "mean_angstrom": 2.25, "film_atoms": 7, "film_atoms_near_the_least": 6, "near_means_within_angstrom": 0.35}, "Al–Si": {"least_angstrom": 2.45, "mean_angstrom": 2.87, "film_atoms": 7, "film_atoms_near_the_least": 4, "near_means_within_angstrom": 0.35}, "Al–Mg": {"least_angstrom": 2.52, "mean_angstrom": 2.96, "film_atoms": 7, "film_atoms_near_the_least": 4, "near_means_within_angstrom": 0.35}, "Co–N": {"least_angstrom": 2.07, "mean_angstrom": 2.5, "film_atoms": 7, "film_atoms_near_the_least": 5, "near_means_within_angstrom": 0.35}, "Co–Si": {"least_angstrom": 2.17, "mean_angstrom": 2.86, "film_atoms": 7, "film_atoms_near_the_least": 2, "near_means_within_angstrom": 0.35}, "Co–Mg": {"least_angstrom": 2.38, "mean_angstrom": 2.95, "film_atoms": 7, "film_atoms_near_the_least": 4, "near_means_within_angstrom": 0.35}}, "in_the_top_angstrom_of_a_cell_of_the_bare_face": "2 N, 1 Mg and 1 Si", "area_angstrom2": 78.6, "film_principal_strains": [0.0568, -0.0536], "angle_as_laid_between_film_shortest_in_plane_bond_and_face_shortest_repeat_degrees": 0.0, "k_mesh": [5, 2, 1], "electron_barrier_with_HSE06_edges_eV": 2.67, "ceramic_HSE06_gap_on_its_mesh_eV": 5.58, "barrier_range_over_the_middle_atoms_eV": 0.32, "barrier_definition": "The bulk's HSE06 conduction edge, lined up on the electrostatic potential at the slab's middle atoms, less the slab's r²SCAN+rVV10 Fermi level. The range is the span of those atoms' line-ups. That span is between single sites of a thin, relaxed slab, and isn't the mean's error. In 173 test designs the innermost atoms alone moved the mean by at most about 0.25 eV.", "bulk_HSE06_and_r2SCAN_edges_seconds_on_16_CPUs": 57, "crystals": ["MgSiN₂ is indexed in Pna21, with a = 5.263 Å, b = 6.444 Å, c = 4.979 Å, as DFT relaxed it. It started from the Materials Project's entry mp-3677, which PET-MAD relaxed first.", "CoAl is indexed in Pm-3m, with a = 2.818 Å, as DFT relaxed it. It started from the Materials Project's entry mp-284, which PET-MAD relaxed first."], "structure_relaxed_by_PET_MAD": {"cell_angstrom": [[4.979, 0.0, 0.0], [0.0, 15.79, 0.0], [0.0, 0.0, 30.561]], "elements": ["N", "N", "N", "Si", "Si", "Si", "Mg", "Mg", "Mg", "N", "N", "N", "N", "N", "N", "Mg", "Mg", "Mg", "Si", "Si", "Si", "N", "N", "N", "N", "N", "N", "Si", "Si", "Si", "Mg", "Mg", "Mg", "N", "N", "N", "N", "N", "N", "Mg", "Mg", "Mg", "Si", "Si", "Si", "N", "N", "N", "N", "N", "N", "Si", "Si", "Si", "Mg", "Mg", "Mg", "N", "N", "N", "N", "N", "N", "Mg", "Mg", "Mg", "Si", "Si", "Si", "N", "N", "N", "N", "N", "N", "Si", "Si", "Si", "Mg", "Mg", "Mg", "N", "N", "N", "N", "N", "N", "Mg", "Mg", "Mg", "Si", "Si", "Si", "N", "N", "N", "Al", "Al", "Al", "Al", "Al", "Al", "Al", "Co", "Co", "Co", "Co", "Co", "Co", "Co", "Al", "Al", "Al", "Al", "Al", "Al", "Al", "Co", "Co", "Co", "Co", "Co", "Co", "Co", "Al", "Al", "Al", "Al", "Al", "Al", "Al", "Co", "Co", "Co", "Co", "Co", "Co", "Co", "Al", "Al", "Al", "Al", "Al", "Al", "Al", "Co", "Co", "Co", "Co", "Co", "Co", "Co"], "positions_angstrom": [[2.018, 3.154, 5.5], [2.018, 8.417, 5.5], [2.018, 13.68, 5.5], [2.571, 4.611, 5.992], [2.571, 9.874, 5.992], [2.571, 15.137, 5.992], [4.971, 3.083, 5.652], [4.971, 8.346, 5.652], [4.971, 13.61, 5.652], [4.196, 4.98, 5.897], [4.196, 10.244, 5.897], [4.196, 15.507, 5.897], [1.711, 0.272, 7.119], [1.711, 5.535, 7.119], [1.711, 10.798, 7.119], [2.439, 2.146, 7.232], [2.439, 7.409, 7.232], [2.439, 12.672, 7.232], [4.957, 0.374, 7.292], [4.957, 5.637, 7.292], [4.957, 10.9, 7.292], [4.533, 2.058, 7.475], [4.533, 7.321, 7.475], [4.533, 12.584, 7.475], [4.533, 4.689, 8.716], [4.533, 9.952, 8.716], [4.533, 15.215, 8.716], [0.003, 2.996, 8.892], [0.003, 8.259, 8.892], [0.003, 13.522, 8.892], [2.423, 4.809, 8.953], [2.423, 10.072, 8.953], [2.423, 15.335, 8.953], [1.733, 2.875, 9.087], [1.733, 8.138, 9.087], [1.733, 13.401, 9.087], [4.22, 2.374, 10.322], [4.22, 7.638, 10.322], [4.22, 12.901, 10.322], [4.919, 0.445, 10.502], [4.919, 5.708, 10.502], [4.919, 10.971, 10.502], [2.49, 2.261, 10.52], [2.49, 7.524, 10.52], [2.49, 12.787, 10.52], [2.043, 0.573, 10.713], [2.043, 5.836, 10.713], [2.043, 11.1, 10.713], [2.05, 3.213, 11.934], [2.029, 8.475, 11.928], [2.065, 13.723, 11.95], [2.482, 4.901, 12.124], [2.473, 10.159, 12.14], [2.516, 15.415, 12.127], [4.931, 3.083, 12.116], [4.894, 8.351, 12.131], [4.929, 13.583, 12.147], [4.21, 5.009, 12.299], [4.202, 10.285, 12.344], [4.249, 15.526, 12.311], [1.786, 0.249, 13.574], [1.708, 5.537, 13.556], [1.712, 10.746, 13.598], [2.47, 2.192, 13.704], [2.37, 7.485, 13.723], [2.449, 12.693, 13.755], [0.054, 0.364, 13.715], [-0.027, 5.648, 13.706], [-0.019, 10.882, 13.777], [4.587, 2.055, 13.913], [4.476, 7.326, 13.923], [4.563, 12.577, 13.982], [4.493, 4.67, 15.088], [4.469, 9.932, 15.202], [4.599, 15.219, 15.125], [5.02, 3.02, 15.298], [4.855, 8.229, 15.37], [5.051, 13.544, 15.363], [2.368, 4.865, 15.406], [2.317, 10.089, 15.484], [2.508, 15.306, 15.424], [1.768, 2.933, 15.551], [1.597, 8.12, 15.592], [1.789, 13.377, 15.616], [4.284, 2.37, 16.692], [4.026, 7.469, 16.709], [4.289, 13.03, 16.812], [5.059, 0.505, 16.794], [4.729, 5.568, 16.837], [4.596, 10.917, 17.003], [2.607, 2.231, 16.883], [2.316, 7.411, 16.968], [2.555, 12.877, 17.128], [2.113, 0.596, 17.243], [1.765, 5.768, 17.441], [2.335, 11.094, 17.416], [5.546, 4.949, 19.135], [6.764, 18.454, 19.179], [4.197, 7.359, 18.868], [6.157, 11.648, 19.088], [7.533, 9.483, 18.929], [4.693, 13.825, 18.635], [8.172, 16.071, 18.908], [6.663, 7.226, 19.05], [8.07, 5.124, 18.954], [5.071, 9.486, 19.26], [7.142, 13.83, 19.151], [3.643, 11.636, 19.22], [5.722, 16.048, 19.076], [4.276, 18.493, 18.755], [7.234, 6.033, 21.065], [3.627, 3.782, 20.989], [5.794, 8.279, 21.088], [7.868, 12.793, 21.103], [4.335, 10.538, 21.141], [6.456, 15.05, 21.088], [5.009, 17.306, 20.98], [4.723, 6.048, 21.047], [6.109, 3.781, 21.111], [8.264, 8.278, 21.048], [5.351, 12.799, 21.051], [6.841, 10.53, 21.097], [3.986, 15.041, 21.014], [7.537, 17.296, 21.044], [5.398, 4.896, 23.069], [6.82, 18.429, 23.069], [3.976, 7.151, 23.069], [6.109, 11.662, 23.069], [7.532, 9.407, 23.069], [4.687, 13.918, 23.069], [8.243, 16.174, 23.069], [6.465, 7.151, 23.069], [7.887, 4.896, 23.069], [5.042, 9.407, 23.069], [7.176, 13.918, 23.069], [3.62, 11.662, 23.069], [5.754, 16.174, 23.069], [4.331, 18.429, 23.069], [7.176, 6.023, 25.061], [3.62, 3.768, 25.061], [5.754, 8.279, 25.061], [7.887, 12.79, 25.061], [4.331, 10.535, 25.061], [6.465, 15.046, 25.061], [5.042, 17.302, 25.061], [4.687, 6.023, 25.061], [6.109, 3.768, 25.061], [8.243, 8.279, 25.061], [5.398, 12.79, 25.061], [6.82, 10.535, 25.061], [3.976, 15.046, 25.061], [7.532, 17.302, 25.061]]}, "structure_relaxed_by_DFT": {"cell_angstrom": [[4.979, 0.0, 0.0], [0.0, 15.79, 0.0], [0.0, 0.0, 30.561]], "elements": ["N", "N", "N", "Si", "Si", "Si", "Mg", "Mg", "Mg", "N", "N", "N", "N", "N", "N", "Mg", "Mg", "Mg", "Si", "Si", "Si", "N", "N", "N", "N", "N", "N", "Si", "Si", "Si", "Mg", "Mg", "Mg", "N", "N", "N", "N", "N", "N", "Mg", "Mg", "Mg", "Si", "Si", "Si", "N", "N", "N", "N", "N", "N", "Si", "Si", "Si", "Mg", "Mg", "Mg", "N", "N", "N", "N", "N", "N", "Mg", "Mg", "Mg", "Si", "Si", "Si", "N", "N", "N", "N", "N", "N", "Si", "Si", "Si", "Mg", "Mg", "Mg", "N", "N", "N", "N", "N", "N", "Mg", "Mg", "Mg", "Si", "Si", "Si", "N", "N", "N", "Al", "Al", "Al", "Al", "Al", "Al", "Al", "Co", "Co", "Co", "Co", "Co", "Co", "Co", "Al", "Al", "Al", "Al", "Al", "Al", "Al", "Co", "Co", "Co", "Co", "Co", "Co", "Co", "Al", "Al", "Al", "Al", "Al", "Al", "Al", "Co", "Co", "Co", "Co", "Co", "Co", "Co", "Al", "Al", "Al", "Al", "Al", "Al", "Al", "Co", "Co", "Co", "Co", "Co", "Co", "Co"], "positions_angstrom": [[2.018, 3.154, 5.5], [2.018, 8.417, 5.5], [2.018, 13.68, 5.5], [2.571, 4.611, 5.992], [2.571, 9.874, 5.992], [2.571, 15.137, 5.992], [4.971, 3.083, 5.652], [4.971, 8.346, 5.652], [4.971, 13.61, 5.652], [4.196, 4.98, 5.897], [4.196, 10.244, 5.897], [4.196, 15.507, 5.897], [1.711, 0.272, 7.119], [1.711, 5.535, 7.119], [1.711, 10.798, 7.119], [2.439, 2.146, 7.232], [2.439, 7.409, 7.232], [2.439, 12.672, 7.232], [4.957, 0.374, 7.292], [4.957, 5.637, 7.292], [4.957, 10.9, 7.292], [4.533, 2.058, 7.475], [4.533, 7.321, 7.475], [4.533, 12.584, 7.475], [4.533, 4.689, 8.716], [4.533, 9.952, 8.716], [4.533, 15.215, 8.716], [0.003, 2.996, 8.892], [0.003, 8.259, 8.892], [0.003, 13.522, 8.892], [2.423, 4.809, 8.953], [2.423, 10.072, 8.953], [2.423, 15.335, 8.953], [1.733, 2.875, 9.087], [1.733, 8.138, 9.087], [1.733, 13.401, 9.087], [4.22, 2.374, 10.322], [4.22, 7.638, 10.322], [4.22, 12.901, 10.322], [4.919, 0.445, 10.502], [4.919, 5.708, 10.502], [4.919, 10.971, 10.502], [2.49, 2.261, 10.52], [2.49, 7.524, 10.52], [2.49, 12.787, 10.52], [2.043, 0.573, 10.713], [2.043, 5.836, 10.713], [2.043, 11.1, 10.713], [2.049, 3.211, 11.933], [2.028, 8.473, 11.928], [2.062, 13.722, 11.948], [2.484, 4.899, 12.124], [2.474, 10.158, 12.139], [2.517, 15.414, 12.127], [4.933, 3.083, 12.113], [4.898, 8.353, 12.125], [4.93, 13.585, 12.143], [4.213, 5.007, 12.29], [4.204, 10.282, 12.332], [4.25, 15.525, 12.302], [1.786, 0.254, 13.565], [1.712, 5.536, 13.552], [1.712, 10.748, 13.59], [2.473, 2.192, 13.713], [2.372, 7.48, 13.726], [2.449, 12.694, 13.763], [0.052, 0.368, 13.708], [-0.025, 5.648, 13.699], [-0.02, 10.886, 13.765], [4.585, 2.059, 13.896], [4.476, 7.326, 13.904], [4.56, 12.579, 13.966], [4.487, 4.674, 15.073], [4.456, 9.934, 15.174], [4.591, 15.224, 15.107], [5.018, 3.02, 15.288], [4.85, 8.233, 15.353], [5.048, 13.548, 15.353], [2.376, 4.858, 15.41], [2.309, 10.081, 15.475], [2.507, 15.306, 15.418], [1.764, 2.938, 15.529], [1.589, 8.117, 15.571], [1.782, 13.388, 15.596], [4.273, 2.363, 16.669], [4.015, 7.48, 16.684], [4.28, 13.038, 16.792], [5.044, 0.496, 16.795], [4.738, 5.586, 16.821], [4.575, 10.925, 16.979], [2.592, 2.243, 16.888], [2.311, 7.421, 16.959], [2.544, 12.887, 17.118], [2.112, 0.595, 17.219], [1.782, 5.761, 17.427], [2.33, 11.098, 17.365], [5.504, 4.931, 19.128], [6.753, 18.44, 19.157], [4.195, 7.362, 18.857], [6.178, 11.642, 19.061], [7.558, 9.477, 18.946], [4.684, 13.813, 18.629], [8.152, 16.04, 18.892], [6.636, 7.217, 19.02], [8.057, 5.141, 18.924], [5.081, 9.483, 19.216], [7.146, 13.815, 19.135], [3.661, 11.635, 19.2], [5.714, 16.041, 19.069], [4.271, 18.468, 18.756], [7.229, 6.032, 21.04], [3.623, 3.777, 20.956], [5.798, 8.283, 21.059], [7.872, 12.778, 21.083], [4.346, 10.527, 21.114], [6.459, 15.038, 21.062], [5.019, 17.298, 20.97], [4.717, 6.047, 21.027], [6.106, 3.772, 21.075], [8.27, 8.27, 21.025], [5.354, 12.79, 21.021], [6.845, 10.524, 21.065], [3.981, 15.031, 20.989], [7.553, 17.292, 21.006], [5.402, 4.891, 23.047], [6.824, 18.425, 23.047], [3.979, 7.146, 23.047], [6.113, 11.658, 23.047], [7.536, 9.402, 23.047], [4.69, 13.913, 23.047], [8.247, 16.169, 23.047], [6.469, 7.146, 23.047], [7.891, 4.891, 23.047], [5.046, 9.402, 23.047], [7.18, 13.913, 23.047], [3.624, 11.658, 23.047], [5.757, 16.169, 23.047], [4.335, 18.425, 23.047], [7.18, 6.018, 25.04], [3.624, 3.763, 25.04], [5.757, 8.274, 25.04], [7.891, 12.786, 25.04], [4.335, 10.53, 25.04], [6.469, 15.041, 25.04], [5.046, 17.297, 25.04], [4.69, 6.018, 25.04], [6.113, 3.763, 25.04], [8.247, 8.274, 25.04], [5.402, 12.786, 25.04], [6.824, 10.53, 25.04], [3.979, 15.041, 25.04], [7.536, 17.297, 25.04]]}, "notes_on_the_results": {"warnings": ["The ceramic's top, from which the height is taken, is at its highest N, and 0.28 Å above the bare face's. Of the atoms in its outer 1 Å, 2 of 6 N have risen by 0.22 to 0.28 Å, 3 of 3 Si have risen by 0.24 to 0.46 Å and 2 of 3 Mg have sunk by 0.17 to 0.20 Å. The rest have kept their heights within 0.1 Å."]}, "run_times": ["search of a film's placings with PET-MAD (152 atoms): 202 s on 16 vCPUs (AMD EPYC).", "r²SCAN+rVV10 relaxation of a slab, 5 runs (56 to 152 atoms): 69 to 499 s each on 16 vCPUs (AMD EPYC, Intel Xeon).", "r²SCAN+rVV10 levels of a slab (152 atoms): 149 s on 16 vCPUs (Intel Xeon)."]}